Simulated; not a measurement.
{"formula": "VCrP2", "space_group": "P-3m1", "property": "magnetocrystalline anisotropy and orbital moments", "method": {"name": "r²SCAN with spin–orbit coupling, in the projected form, by second variation, summed by tetrahedra, without the spins' canting", "program": "dft", "known_error": "On 20 ferromagnetic metals in our tests, given their measured structures and orders, it had the measured easy direction for 16 and the anisotropy constant within a factor of two for 10, but another order can reverse its sign. r²SCAN has no unique form for spins that can tilt. On 60 random magnets with small cells, in the DFT code but with smearing, older PAW data and coarser k-meshes, the spin–orbit part in its multicollinear form, which we trust less, differed from the projected form's by a median of 21%, and had the other sign for 6."}, "notes": ["These values belong to the calculated collinear order, which may well not be the real one, and another order would have others.", "The anisotropy is for 0 K, and includes the dipolar energy. We haven't tested the orbital moments against measurements.", "The remaining notes are on the crystal's structure and ground state.", "r²SCAN can give a metal moments that are too large, or that the real one lacks, and can choose the wrong order."], "caution": "The crystal's structure or ground state is in some doubt; see the notes after the results.", "structure": {"cell": {"a": 3.342, "c": 5.853}, "sites": [["V", "1a", 0, 0, 0], ["Cr", "1b", 0, 0, 0.5], ["P", "2d", "1/3", "2/3", 0.2542]], "relaxed_in": "r²SCAN", "starting_structure": "a calculated one from the Alexandria database"}, "values": {"anisotropy_constant_MJ_per_m3": 0.11, "anisotropy_energy_meV_per_magnetic_atom": 0.019, "easy_axis": "[1 2 −3]", "hard_axis": "[0.50 1 0.16]", "direction_is_clear_of_the_k_point_error": true, "orbital_moments_μB": {"spins along [1 2 −3]": {"V": -0.017, "Cr": -0.012}, "spins along a": {"V": -0.01, "Cr": -0.01}}}, "ground_state": {"method": "r²SCAN", "program": "dft", "energy_above_hull_meV_per_atom": 0, "magnetic_order": "antiferromagnetic"}, "notes_on_the_results": {"notes": ["In the calculated order, spins are parallel out to 2.93 Å, and opposed in 2/3 of the Cr–Cr pairs at 3.34 Å and in 2/3 of the V–V pairs at 3.34 Å. The real crystal's pattern can be another.", "Spin–orbit coupling is added to the collinear state by second variation. In r²SCAN the spin moments within atomic spheres are V ±1.18, Cr ±2.40 μB. The magnetic atoms are taken to be those of V and Cr.", "The easiest direction is [1 2 −3]. Spins along a cost 0.0192 meV per magnetic atom more, and along [0.50 1 0.16], the hardest, 0.0771. The barrier between the first two is K = 0.109 MJ/m³, to within about 0.003 from the k-points and how they are summed. The order has less symmetry than the crystal, and this is for the domain whose spins are reversed by the shortest step along [110] and kept by that along a.", "In meV per magnetic atom, the energy along a less that along [1 2 −3] is made of +0.0175 from spin–orbit coupling in second variation with smearing, −0.0011 from removing the smearing and +0.0028 from the dipolar fields between the atoms (without a sample's shape). Half the change in each element's spin–orbit energy is V +0.0150, Cr −0.0001, P +0.0025. That splits what two elements cause together equally between them, and would add up to the first part if second order were exact.", "Orbital moments are means over a site's atoms, projected on orthogonalised (Löwdin) atomic orbitals, in second variation, and positive where parallel to the atom's spin.", "The dipolar part is summed over the spin density of the run without spin–orbit coupling. It leaves out each atom's field on itself, taking an atom to be all the points that lie nearest to it. With touching spheres as the atoms, it would be +0.0005 meV per magnetic atom, in place of +0.0028.", "In its projected form, r²SCAN sees the spin density only along the direction that is being tested, so a tilt of the spins away from that direction has no exchange field. Symmetry lets the spins cant when they lie along some of these directions. The projected form leaves out the energy of that canting, which can exceed the whole anisotropy, and reverse its sign.", "The finest k-mesh has 2,880 points. The directions' energies are summed on it by tetrahedra, which have no smearing but converge more slowly with the k-mesh. The density, the spin and orbital moments and the elements' shares have a Gaussian smearing of 0.1 eV. The PAW data and the cutoff, of 528 eV, are the defaults of the DFT code.", "The remaining notes are on the crystal's structure and ground state.", "In its magnetic order, a distortion strains the crystal by up to 1.3% and shifts atoms by up to 0.02 Å, which is averaged out in the structure that is given."]}, "run_times": {"this_property": ["r²SCAN single point (8 atoms, 360 k-points, spin-polarised): 19 s on 4 vCPUs (Intel Xeon).", "NumPy and SciPy, dipolar sum over the spin density: 2 s on 4 vCPUs (Intel Xeon).", "r²SCAN single point with force-theorem magnetic anisotropy, continued from the converged state (8 atoms, 360 k-points, 2,880-point k-mesh for the non-self-consistent bands, spin-polarised): 2.5 min on 4 vCPUs (Intel Xeon).", "Together these used 11 vCPU-minutes."]}}